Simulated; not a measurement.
{"formula": "K3VTe2Se2", "space_group": "Fmm2", "property": "effective masses", "method": {"name": "r²SCAN+rVV10 without spin–orbit coupling or phonons, as the bare bands' conductivity masses, averaged over each edge's carriers at 300 K", "program": "The DFT code and BoltzTraP2 26.3.1", "known_error": "In our tests against HSE06 with spin–orbit coupling, r²SCAN's mean masses were 8% off for the electrons of 12 semiconductors and 13% off for the holes of nine, which were mostly too light."}, "notes": ["A carrier's mass is the harmonic mean over directions.", "The distance to the next band is the least at one k-point, among the states within 0.1 eV of the edge.", "Spin–orbit coupling on its heavy atoms can change the masses markedly.", "Coordinates of k are in the reciprocal axes of the conventional cell.", "The remaining notes are on the crystal's structure and ground state.", "Without spin–orbit coupling, a narrow gap in r²SCAN+rVV10 of a compound of Sb, Te, Hg or Tl can be too wide as well as too narrow."], "structure": {"cell": {"a": 10.63, "b": 12.213, "c": 8.358}, "sites": [["K", "4a", 0, 0, 0], ["K", "8b", 0.25, 0.25, 0.0908], ["V", "4a", 0, 0, 0.5177], ["Te", "8c", 0, 0.172, 0.3466], ["Se", "8d", 0.1732, 0, 0.6734]], "relaxed_in": "r²SCAN+rVV10", "starting_structure": "a calculated one from the Open Quantum Materials Database"}, "values": {"electron_mass_mₑ": 1.3, "electron_masses_by_direction_mₑ": {"along b": 0.8, "along a": 1.5, "along c": 2.1}, "electron_density_of_states_mass_mₑ": 1.3, "effective_density_of_conduction_states_at_300_K_per_cm3": 3.6e+19, "conduction_bottom_at": "zone-boundary point k = (0, 0, 1)", "distance_to_the_next_conduction_band_eV": 0.1, "hole_mass_mₑ": 0.77, "hole_masses_by_direction_mₑ": {"along b": 0.45, "along c": 0.83, "along a": 2.2}, "hole_density_of_states_mass_mₑ": 0.87, "effective_density_of_valence_states_at_300_K_per_cm3": 2e+19, "valence_top_at": "zone-boundary point k = (0, 0, 1)", "distance_to_the_next_valence_band_eV": 0.14}, "ground_state": {"method": "r²SCAN+rVV10", "program": "dft", "energy_above_hull_meV_per_atom": 50, "magnetic_order": "none"}, "run_times": {"this_property": ["r²SCAN+rVV10 single point with band energies (8 atoms, 105 k-points, bands at 42 k-points): 41 s on 4 vCPUs (Intel Xeon).", "r²SCAN+rVV10 single point with band energies, 5 runs (8 atoms, 105 k-points): from 27 s (bands at 167 k-points) to 38 s (bands at 320 k-points) on 16 vCPUs (Intel Xeon), summing to 2.6 min.", "BoltzTraP2, band interpolation and Boltzmann transport (8 atoms, 5 bands, 380 irreducible k-points): 11 s on 4 vCPUs (Intel Xeon).", "Together these used 45 vCPU-minutes."]}}